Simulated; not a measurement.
{"formula": "C10H9N3O3", "space_group": "P-1", "property": "band gap", "method": {"name": "HSE06, without phonons or spin–orbit coupling, but for the values that name the coupling", "program": "dft", "known_error": "In our tests on crystals of molecules or rare-gas atoms, HSE06's gap was 2 to 4.6 eV narrower than our G₀W₀'s and 3.8 narrower than one measured band gap, though 0.3 above one edge of absorption."}, "notes": ["Coordinates of k are in the reciprocal axes of the conventional cell."], "structure": {"cell": {"a": 5.383, "b": 6.499, "c": 13.021, "alpha": 90.7, "beta": 84.45, "gamma": 76.42}, "sites": [["C", "2i", 0.0063, 0.242, 0.4227], ["C", "2i", 0.0133, 0.4372, 0.3674], ["C", "2i", 0.0348, 0.7967, 0.2581], ["C", "2i", 0.166, 0.2039, 0.0984], ["C", "2i", 0.192, 0.2115, 0.6823], ["C", "2i", 0.2015, 0.3922, 0.6282], ["C", "2i", 0.2408, 0.4504, 0.3097], ["C", "2i", 0.2518, 0.6293, 0.2548], ["C", "2i", 0.256, 0.0143, 0.1425], ["C", "2i", 0.3062, 0.3276, 0.0286], ["H", "2i", 0.2032, 0.8967, 0.4881], ["H", "2i", 0.2074, 0.4617, 0.9], ["H", "2i", 0.2582, 0.493, 0.0569], ["H", "2i", 0.3577, 0.0786, 0.6782], ["H", "2i", 0.3763, 0.4005, 0.5815], ["H", "2i", 0.4087, 0.3195, 0.3073], ["H", "2i", 0.4283, 0.637, 0.2093], ["H", "2i", 0.4461, 0.9105, 0.1377], ["H", "2i", 0.5129, 0.2642, 0.0313], ["O", "2i", 0.1984, 0.0932, 0.4211], ["O", "2i", 0.2169, 0.7613, 0.5278], ["O", "2i", 0.2393, 0.3165, 0.9258], ["N", "2i", 0.048, 0.9757, 0.1993], ["N", "2i", 0.0892, 0.7295, 0.8696], ["N", "2i", 0.162, 0.8662, 0.8087]], "relaxed_in": "r²SCAN+rVV10", "starting_structure": "a measured one from the Crystallography Open Database"}, "values": {"band_gap_eV": 4.01, "gap_type": "indirect, but nearly direct", "valence_top_at": "Γ", "conduction_bottom_at": "zone-boundary point k = (0.5, 0, 0.5)", "least_direct_gap_eV": 4.03, "least_direct_gap_at": "zone-boundary point k = (0.5, 0, 0.5)", "band_gap_with_spin_orbit_eV": 4.01}, "ground_state": {"method": "r²SCAN+rVV10", "program": "dft", "energy_above_hull_meV_per_atom": 261, "band_gap_eV": 3.27, "magnetic_order": "none"}, "notes_on_the_results": {"notes": ["Spin–orbit coupling doesn't change the gap in r²SCAN on this structure, and so is taken not to change HSE06's."]}, "run_times": {"this_property": ["HSE06 single point with band energies (50 atoms, 12 k-points, bands at 7 k-points): 24 s on 16 vCPUs (AMD EPYC).", "r²SCAN single point, 2 runs (50 atoms): 6 s (24 k-points) and 15 s (96 k-points) on 16 vCPUs (AMD EPYC).", "r²SCAN single point with band energies, 3 runs (50 atoms, 24 k-points): from 10 s (bands at 15 k-points) to 21 s (bands at 107 k-points) on 16 vCPUs (AMD EPYC), summing to 42 s.", "r²SCAN+SOC single point with band energies (50 atoms, 24 k-points, with a search for the band edges over many further k-points): 22 s on 16 vCPUs (AMD EPYC).", "Together these used 29 vCPU-minutes.", "Of these, the runs added for a study of the band edges with spin–orbit coupling (methods run: r²SCAN, r²SCAN+SOC) used 23 vCPU-minutes.", "A calculation may also rest on runs that weren't added for it."]}}